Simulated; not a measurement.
{"material": "amorphous SiO₂/largely crystalline HfO₂ with an oxide layer of 75% Al and 25% Y", "family": "dipole layers between amorphous silica and largely crystalline hafnia", "design": {"dopant": "Al", "codopant": "Y", "share": 25}, "added_cations_1e14_per_cm2": {"Al": 5.44, "Y": 1.81}, "method": "Learned potentials made this structure. NEP89 quenched the two films, and PET-MAD relaxed them, and then, with every mass set to 25 u, melted the middle of the stack at 5000 K, held it at 3200 K for 4.5 ps, cooled it to 1400 K in 9 ps and then to 100 K, and relaxed it. r²SCAN at 500 eV (PAW, Γ point, dipole correction) then relaxed it for up to 12 steps, towards 0.12 eV/Å. Atoms tagged 0 stayed where the potentials put them, and those tagged 2 moved as one body. The undoped stacks' and crystalline oxides' values were calculated beforehand in the DFT code, with the same PAW files. A threshold shift is the vacuum step of a blank, which is the same stack with a layer of HfO₂, less this stack's.", "check_against_measurements": "This method missed its check: for six elements, differences between mean shifts were 0.32 V off, where 0.25 was allowed and predicting no change gives 0.44. That supports a large change's direction, and not its size. The other quantities are unchecked. Measured with Al alone, in other stacks: +40 mV for each 10¹⁴/cm² (Suarez-Segovia et al., IEEE Electron Device Letters), and +0.12 V for 0.56 nm of its oxide (Zheng et al., IEEE Transactions on Electron Devices, 2022). Measured with Y alone, in other stacks: −0.14 V for 0.1 nm of its oxide, and −0.22 V for 0.7 nm (Zheng et al., IEEE Transactions on Electron Devices, 2022).", "limits": "There is no silicon channel, gate metal or fixed charge, and the layer was put at the interface by hand. The potentials have no explicit long-range electrostatics. PET-MAD's energies favour large dipoles more than r²SCAN's do, so it probably exaggerates differences between layers. The slab's free faces can set its gap. The melt's height is fixed by an assumed volume for each oxide, which the added thickness mostly repeats.", "note": "This is one small glass. Its step scatters from glass to glass by 0.6 to 1.2 V, depending on the layer, so only the mean of many is a prediction. A state's shares are as the DFT code divides it among the atoms, and another division would give other shares.", "zero_of_the_shifts": "The blank only adds HfO₂ to HfO₂, which should shift nothing, yet its vacuum step lies 0.26 ± 0.05 V from that of the stack with no layer, for an unknown cause. So the zero of these shifts is unsure by about that much, and those from the blank were mostly more negative than the measured ones. This layer's mean shift is negative from the blank and positive from the stack with no layer, so the calculation doesn't show which way it moves a threshold.", "threshold_shift_of_all_cells_V": {"mean": -0.074, "standard_error": 0.081, "cells": 128, "mean_from_the_stack_with_no_layer": 0.19}, "r2SCAN": {"vacuum_step_hafnia_less_silica_eV": -1.448, "slab_gap_eV": 4.184, "highest_filled_state_shares": {"O": 0.93, "Si": 0.0, "Hf": 0.06, "Al": 0.0, "Y": 0.0}, "lowest_empty_state_shares": {"O": 0.41, "Si": 0.0, "Hf": 0.59, "Al": 0.0, "Y": 0.0}, "threshold_shift_V": 0.652, "largest_force_left_eV_per_angstrom": 0.169, "dopants": {"Al": {"effective_coordination_number": 4.01, "oxygen_bond_angstrom": 1.77, "share_of_its_oxygens_on_Si": 0.26, "share_of_its_oxygens_on_Hf": 0.58}, "Y": {"effective_coordination_number": 4.5, "oxygen_bond_angstrom": 2.245, "share_of_its_oxygens_on_Si": 0.3, "share_of_its_oxygens_on_Hf": 0.5}}, "Si_O_Si_bridges": 45, "oxygens_on_one_Si": 6, "O_O_bonds": 0}, "structure_from_the_learned_potentials": {"cell_angstrom": [10.5, 10.5, 29.0], "elements": "O Si O O Si O O O Si O O O Si Si O O Si O O Si Si Si O O O O O O O Si Si O O Si O Si Si O Si O O O O O O O Si O O Si O Si O Si O Si O O O Si O O O Si O O Si Si O O O O O O Hf O O Hf O Hf O Hf O O Hf O O O O O O Hf O O Hf Hf O O Hf O Hf O O O O O O Hf Hf Hf O Hf O Hf Hf O Hf O O O O Hf O O O Hf Hf O O Hf O O O Hf O O Hf O O O Hf O O O O Al O O Al O O O Al O O O Y O Y Al O O Al Al", "tags": "11101001111001111000000001101101110011010000100011111010011010010000101122212222121121212211212111112211211111222112112211221221122212111222122111111111111111111111", "positions_angstrom": [[0.686, 8.576, 12.604], [8.183, 0.015, 12.961], [5.999, 6.204, 9.293], [5.727, 4.44, 7.542], [4.389, 8.284, 12.026], [9.86, 3.636, 6.142], [4.069, 10.345, 7.881], [7.632, 7.829, 10.789], [0.416, 1.527, 12.164], [6.789, 3.832, 9.85], [5.883, 8.39, 12.784], [3.89, 1.062, 5.538], [5.192, 7.603, 6.326], [6.196, 1.36, 11.37], [1.086, 4.641, 10.274], [3.192, 5.818, 9.365], [1.58, 5.99, 9.501], [2.062, 2.992, 5.891], [9.553, 6.292, 6.3], [6.739, 4.906, 8.7], [4.602, 10.347, 6.336], [10.162, 10.208, 6.768], [0.714, 2.523, 8.078], [4.682, 3.587, 5.454], [3.867, 2.398, 7.797], [8.528, 8.848, 13.15], [1.873, 0.886, 12.464], [0.279, 1.008, 5.971], [8.862, 2.276, 9.219], [8.501, 8.62, 9.63], [3.622, 2.554, 6.177], [1.032, 7.186, 10.413], [5.252, 1.904, 12.556], [7.389, 7.8, 12.394], [6.201, 0.14, 6.503], [4.479, 6.776, 9.17], [0.64, 8.612, 11.028], [0.368, 1.457, 10.56], [4.22, 1.172, 8.823], [3.132, 1.157, 10.038], [7.399, 4.626, 5.566], [4.439, 8.884, 5.628], [8.222, 4.952, 8.013], [5.248, 6.187, 5.532], [5.596, 1.247, 9.81], [1.017, 6.368, 8.008], [5.783, 4.693, 5.95], [9.318, 7.638, 8.636], [0.091, 5.644, 12.591], [0.103, 4.448, 11.57], [3.924, 9.845, 11.954], [2.707, 0.155, 11.244], [9.646, 0.743, 12.826], [8.778, 4.847, 6.467], [7.102, 10.492, 11.725], [7.301, 9.563, 7.006], [8.658, 9.953, 6.227], [0.428, 3.109, 12.499], [1.788, 9.588, 10.466], [10.303, 7.266, 7.392], [7.55, 2.309, 11.57], [10.142, 0.188, 8.322], [4.367, 7.405, 7.697], [8.155, 3.166, 10.367], [7.586, 9.566, 8.608], [0.325, 8.695, 6.738], [10.347, 1.604, 9.09], [0.586, 2.57, 6.463], [9.13, 4.286, 10.935], [6.732, 8.081, 6.603], [9.698, 9.239, 10.54], [4.451, 7.777, 10.478], [8.789, 9.513, 21.531], [5.29, 6.79, 21.731], [1.791, 8.265, 23.116], [7.091, 5.582, 19.865], [3.532, 1.869, 23.54], [0.036, 0.428, 22.01], [5.283, 4.261, 21.534], [0.037, 5.677, 22.017], [7.435, 8.255, 18.884], [5.292, 8.264, 23.121], [3.348, 5.509, 19.814], [2.356, 0.014, 17.588], [7.038, 0.426, 22.018], [5.93, 1.569, 16.065], [7.036, 1.866, 23.545], [7.11, 3.015, 19.316], [0.04, 9.56, 23.484], [1.788, 6.79, 21.728], [8.871, 0.392, 17.919], [8.747, 4.336, 19.399], [1.786, 1.541, 21.724], [7.002, 0.218, 19.84], [8.784, 3.013, 23.121], [1.689, 9.562, 19.368], [3.952, 10.042, 15.531], [6.566, 7.202, 15.973], [1.698, 3.638, 15.934], [7.273, 4.372, 15.11], [1.784, 3.012, 23.118], [7.043, 9.56, 23.494], [4.945, 5.256, 14.363], [2.036, 5.176, 14.528], [3.539, 7.12, 23.54], [5.718, 10.158, 17.572], [10.495, 5.354, 19.934], [5.036, 3.767, 19.444], [4.008, 1.131, 16.909], [3.465, 6.377, 17.94], [0.036, 1.865, 23.541], [3.538, 5.677, 22.015], [8.789, 6.791, 21.73], [6.995, 1.48, 17.943], [1.596, 4.046, 19.473], [8.787, 1.543, 21.728], [2.345, 8.979, 16.195], [0.021, 8.394, 19.2], [3.542, 9.562, 23.492], [0.041, 7.118, 23.545], [2.076, 4.751, 17.55], [8.978, 9.5, 19.42], [5.295, 9.511, 21.535], [5.288, 1.539, 21.731], [5.187, 5.082, 17.87], [8.791, 8.264, 23.118], [7.037, 5.676, 22.019], [2.313, 8.012, 18.092], [10.246, 4.324, 15.403], [3.537, 0.427, 22.014], [7.027, 4.308, 23.495], [1.794, 9.512, 21.531], [3.649, 10.17, 19.864], [5.284, 3.014, 23.12], [4.988, 7.567, 18.596], [10.34, 2.972, 19.031], [5.464, 9.359, 19.413], [8.778, 4.263, 21.537], [7.041, 7.116, 23.546], [1.784, 4.261, 21.534], [6.768, 6.562, 18.008], [0.029, 4.308, 23.491], [3.533, 4.312, 23.492], [5.045, 2.018, 18.395], [3.483, 2.66, 15.684], [0.28, 5.638, 14.291], [8.395, 5.304, 17.585], [7.446, 0.318, 14.342], [9.971, 1.804, 17.713], [8.528, 2.684, 17.055], [10.118, 7.058, 14.925], [7.431, 6.431, 13.198], [3.474, 6.228, 14.345], [3.522, 7.366, 13.019], [0.775, 9.442, 15.22], [0.831, 2.084, 16.692], [5.511, 2.988, 14.431], [0.153, 0.325, 19.89], [6.079, 9.526, 15.404], [10.328, 8.514, 14.073], [3.332, 7.125, 15.907], [3.201, 2.948, 19.624], [6.581, 5.943, 14.655], [8.648, 4.203, 16.162]]}, "structure_after_r2SCAN": {"cell_angstrom": [10.5, 10.5, 29.0], "elements": "O Si O O Si O O O Si O O O Si Si O O Si O O Si Si Si O O O O O O O Si Si O O Si O Si Si O Si O O O O O O O Si O O Si O Si O Si O Si O O O Si O O O Si O O Si Si O O O O O O Hf O O Hf O Hf O Hf O O Hf O O O O O O Hf O O Hf Hf O O Hf O Hf O O O O O O Hf Hf Hf O Hf O Hf Hf O Hf O O O O Hf O O O Hf Hf O O Hf O O O Hf O O Hf O O O Hf O O O O Al O O Al O O O Al O O O Y O Y Al O O Al Al", "tags": "11101001111001111000000001101101110011010000100011111010011010010000101122212222121121212211212111112211211111222112112211221221122212111222122111111111111111111111", "positions_angstrom": [[0.661, 8.561, 12.586], [8.163, 0.069, 12.865], [5.988, 6.183, 9.316], [5.727, 4.44, 7.542], [4.382, 8.356, 11.901], [9.86, 3.636, 6.142], [4.069, 10.345, 7.881], [7.614, 7.854, 10.712], [0.421, 1.577, 12.146], [6.773, 3.808, 9.828], [5.856, 8.416, 12.71], [3.89, 1.062, 5.538], [5.192, 7.603, 6.326], [6.182, 1.34, 11.285], [1.089, 4.665, 10.258], [3.204, 5.821, 9.396], [1.592, 6.01, 9.494], [2.062, 2.992, 5.891], [9.553, 6.292, 6.3], [6.739, 4.906, 8.7], [4.602, 10.347, 6.336], [10.162, 10.208, 6.768], [0.714, 2.523, 8.078], [4.682, 3.587, 5.454], [3.867, 2.398, 7.797], [8.482, 8.889, 13.062], [1.876, 0.936, 12.466], [0.279, 1.008, 5.971], [8.833, 2.21, 9.207], [8.518, 8.643, 9.603], [3.622, 2.554, 6.177], [1.078, 7.236, 10.375], [5.167, 1.876, 12.395], [7.365, 7.834, 12.299], [6.201, 0.14, 6.503], [4.479, 6.776, 9.17], [0.651, 8.638, 11.012], [0.406, 1.513, 10.546], [4.22, 1.172, 8.823], [3.139, 1.213, 10.035], [7.399, 4.626, 5.566], [4.439, 8.884, 5.628], [8.222, 4.952, 8.013], [5.248, 6.187, 5.532], [5.621, 1.229, 9.727], [1.017, 6.368, 8.008], [5.783, 4.693, 5.95], [9.318, 7.638, 8.636], [-0.052, 5.724, 12.454], [0.072, 4.472, 11.518], [3.958, 9.921, 11.898], [2.711, 0.22, 11.239], [9.635, 0.776, 12.751], [8.778, 4.847, 6.467], [7.102, 10.484, 11.614], [7.301, 9.563, 7.006], [8.658, 9.953, 6.227], [0.433, 3.161, 12.485], [1.788, 9.646, 10.482], [10.303, 7.266, 7.392], [7.521, 2.301, 11.559], [10.142, 0.188, 8.322], [4.367, 7.405, 7.697], [8.131, 3.126, 10.334], [7.586, 9.566, 8.608], [0.325, 8.695, 6.738], [10.347, 1.604, 9.09], [0.586, 2.57, 6.463], [9.132, 4.234, 10.855], [6.732, 8.081, 6.603], [9.707, 9.259, 10.521], [4.486, 7.889, 10.362], [8.601, 9.801, 21.118], [5.101, 7.078, 21.317], [1.602, 8.552, 22.703], [6.916, 5.825, 19.489], [3.343, 2.157, 23.127], [-0.152, 0.716, 21.597], [5.094, 4.549, 21.12], [-0.152, 5.965, 21.604], [7.239, 8.465, 18.489], [5.103, 8.552, 22.707], [3.191, 5.756, 19.455], [2.221, 0.175, 17.182], [6.849, 0.714, 21.604], [5.846, 1.824, 15.794], [6.847, 2.154, 23.132], [6.865, 3.251, 19.041], [-0.149, 9.848, 23.07], [1.599, 7.078, 21.315], [8.652, 0.564, 17.552], [8.574, 4.517, 18.999], [1.598, 1.828, 21.311], [6.825, 0.439, 19.46], [8.595, 3.301, 22.708], [1.528, 9.752, 18.951], [3.844, 10.187, 15.172], [6.419, 7.329, 15.64], [1.562, 3.73, 15.692], [7.147, 4.428, 14.903], [1.596, 3.3, 22.704], [6.854, 9.848, 23.08], [4.841, 5.358, 14.083], [1.923, 5.304, 14.308], [3.351, 7.408, 23.127], [5.532, 10.357, 17.213], [10.311, 5.622, 19.51], [4.837, 3.974, 19.084], [3.896, 1.263, 16.587], [3.29, 6.569, 17.591], [-0.152, 2.153, 23.128], [3.349, 5.965, 21.602], [8.6, 7.079, 21.316], [6.848, 1.723, 17.646], [1.388, 4.25, 19.097], [8.598, 1.831, 21.315], [2.223, 9.142, 15.833], [-0.15, 8.608, 18.972], [3.353, 9.85, 23.078], [-0.148, 7.406, 23.131], [1.941, 4.968, 17.202], [8.756, 9.656, 19.018], [5.106, 9.799, 21.122], [5.099, 1.827, 21.318], [5.008, 5.278, 17.493], [8.602, 8.552, 22.705], [6.848, 5.964, 21.605], [2.108, 8.196, 17.716], [10.125, 4.38, 15.153], [3.348, 0.714, 21.601], [6.839, 4.596, 23.081], [1.605, 9.799, 21.117], [3.465, 10.388, 19.454], [5.095, 3.302, 22.706], [4.806, 7.789, 18.21], [10.142, 3.156, 19.076], [5.279, 9.561, 19.031], [8.59, 4.551, 21.123], [6.853, 7.404, 23.132], [1.596, 4.549, 21.121], [6.585, 6.731, 17.671], [-0.159, 4.596, 23.078], [3.344, 4.599, 23.078], [4.859, 2.205, 18.072], [3.32, 2.762, 15.352], [0.177, 5.759, 14.142], [8.241, 5.555, 17.223], [7.404, 0.363, 14.223], [9.928, 1.861, 17.844], [8.52, 2.983, 17.093], [10.024, 7.145, 14.85], [7.426, 6.436, 13.029], [3.365, 6.312, 14.098], [3.433, 7.428, 12.776], [0.559, 9.641, 15.046], [0.778, 2.389, 16.844], [5.356, 3.118, 14.158], [-0.001, 0.628, 19.295], [5.938, 9.567, 15.114], [10.181, 8.59, 13.98], [3.241, 7.298, 15.583], [3.011, 3.175, 19.306], [6.472, 5.997, 14.426], [8.542, 4.329, 15.935]]}, "run_times": ["melt and quench of 2 cells with the learned potential PET-MAD, 64 runs (164 atoms): 2,008 to 5,995 s each on 4 vCPUs (AMD EPYC, Intel Xeon).", "r²SCAN relaxation, 128 runs (164 atoms): 88 to 833 s each on 16 vCPUs (AMD EPYC, Intel Xeon).", "HSE06 single point, 4 runs (164 atoms): 411 to 614 s each on 16 vCPUs (AMD EPYC)."]}